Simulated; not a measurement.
{"formula": "KSr(BH4)3", "space_group": "Pna2_1", "property": "lattice thermal conductivity", "of": {"temperature_K": 600}, "method": {"name": "the phonons' Boltzmann equation with three-phonon, four-phonon and isotope scattering, and wave-like tunnelling between branches, on forces from r²SCAN", "program": "The DFT code, phono3py 4.13 and FourPhonon 1.3, with our own scripts for the force constants", "known_error": "In our tests near 300 K, some in PBEsol, crystals that were too anharmonic for this method or had imaginary modes came out at 0.3 to 4 times the measured value."}, "notes": ["The crystal is taken as perfectly ordered, and any mixing of its elements on one kind of site, as in a solid solution, would usually lower the conductivity, and greatly if their masses differ widely.", "Wavevectors q are in the reciprocal axes of the conventional cell.", "The remaining notes are on the crystal's structure and ground state.", "The gap in r²SCAN is typically 20 to 30% too narrow, by our tests."], "caution": "Some of these results are doubtful; see the notes after them.", "values": {"conductivity_W_per_m_K": null}, "structure": {"cell": {"a": 8.133, "b": 8.059, "c": 11.247}, "sites": [["K", "4a", 0.025, 0.0084, -0.0176], ["Sr", "4a", 0.0312, 0.4959, 0.2523], ["B", "4a", 0.0594, 0.3961, 0.5138], ["B", "4a", 0.1522, 0.8282, 0.7066], ["B", "4a", 0.2536, 0.7823, 0.3169], ["H", "4a", 0.0004, 0.7059, 0.0811], ["H", "4a", 0.0509, 0.5163, -0.0248], ["H", "4a", 0.0111, 0.8015, 0.6759], ["H", "4a", 0.2077, 0.7433, 0.2178], ["H", "4a", 0.1811, 0.7066, 0.395], ["H", "4a", 0.1525, 0.9516, 0.7691], ["H", "4a", 0.1329, 0.3231, 0.435], ["H", "4a", 0.1565, 0.483, 0.5687], ["H", "4a", 0.1005, 0.2495, 0.8249], ["H", "4a", 0.2312, 0.9313, 0.3293], ["H", "4a", 0.2627, 0.3525, 0.1186], ["H", "4a", 0.2904, 0.2116, 0.262]], "relaxed_in": "r²SCAN", "starting_structure": "a calculated one from the Materials Project"}, "ground_state": {"method": "r²SCAN", "program": "dft", "energy_above_hull_meV_per_atom": 0, "magnetic_order": "none"}, "notes_on_the_results": {"notes": ["The conductivity isn't settled, since at 600 K the calculated widths of its phonons are on average 85.4% of their frequencies, counting none as over 100%, and we trust this perturbation theory only up to 8%. Without four-phonon scattering, whose calculated rates are unsure once they are so high, the mean width would be 27.2%. The fitted force constants give no imaginary phonon.", "The mesh of phonons is too coarse for it. The solution itself came to 2.50 W/(m K), as a mean over directions. That and the figures below may be far off, and count as no values. In our tests, crystals that were too anharmonic mostly came out at 0.4 to 0.9 times their measured conductivities, but CuI at 4 times. The force constants were fitted to the forces in 70 randomly displaced supercells, with Born charges found by perturbation theory with r²SCAN.", "By direction, the solution came to 2.36 W/(m K) along a, 2.60 along b and 2.54 along c.", "The heat capacity is 2.43 MJ/(m³ K). In displacements as large as classical thermal motion's, the cubic forces are 27% of the harmonic ones. The strongest bonds set that figure, which says little of a loosely held atom. Over all the modes, most of which carry little heat, the phonons' widths are on average 85.4% of their frequencies, and would be 27.2% without four-phonon scattering. Four-phonon collisions make 94% of the scattering of those that carry the heat.", "Half of the heat is carried by phonons below 27 cm⁻¹, and nine tenths below 285, in a spectrum that reaches 2450 and whose widest gap runs from 1318 to 2362. Half is carried by free paths of over 0.02 nm, in modes that hold 0.29% of the heat capacity. Half is carried by phonons that are faster than 1.8 km/s, and half by those that live longer than 0.02 ps. These medians follow whichever modes still carry the heat, so more scattering can raise them.", "By frequency, in steps of 50 cm⁻¹ from zero, the shares of the heat are 68, 10, 6, 1, 2, 6 and 5%, with 4% above 350. By branch, counted from the lowest at each wavevector, the first 6 carry 22, 39, 2, 3, 2 and 2%, and the other 198 together 31%.", "These are the 8 modes with the largest shares of the heat on this mesh of 75 wavevectors, each with its number of equivalent wavevectors, its frequency, speed and lifetime, and their joint share: branch 2 at q = (1/5, 0, 0), ×2, 21 cm⁻¹, 2.4 km/s, 0.10 ps, 14.9%; branch 2 at q = (1/5, 1/5, 0), ×4, 27 cm⁻¹, 2.2 km/s, 0.05 ps, 10.3%; branch 1 at q = (1/5, 1/5, 0), ×4, 26 cm⁻¹, 1.9 km/s, 0.04 ps, 6.7%; branch 1 at q = (0, 1/5, 0), ×2, 17 cm⁻¹, 1.9 km/s, 0.07 ps, 6.4%; branch 2 at q = (0, 0, 1/3), ×2, 24 cm⁻¹, 2.2 km/s, 0.04 ps, 6.0%; branch 2 at q = (1/5, 1/5, 1/3), ×8, 34 cm⁻¹, 1.8 km/s, 0.01 ps, 3.6%; branch 1 at q = (0, 0, 1/3), ×2, 21 cm⁻¹, 2.0 km/s, 0.02 ps, 2.7%; branch 1 at q = (0, 1/5, 1/3), ×4, 26 cm⁻¹, 1.7 km/s, 0.01 ps, 2.1%. The modes nearest Γ also stand for the longer waves that the mesh misses, so their shares, and those of the lowest frequencies, depend on the mesh. The four-phonon rates are sampled at random, so the lifetime and share of a mode that is scattered mostly that way can be far off.", "It would be 3% higher without four-phonon scattering, the same with one isotope of each element, and the same by relaxation times, which treat every collision as resisting the flow. Tunnelling between modes gives 100% of it, or 2.5 W/(m K), which is left out of the shares of the heat above. In grains of 100 nm, whose walls scatter every phonon, it is 2.50 W/(m K), or 100% as much. That includes 2.5 W/(m K) of tunnelling, which was calculated again with the walls' scattering added to the modes' widths. Of the heat in those grains, tunnelling aside, half is carried below 27 cm⁻¹ and nine tenths below 285, and the lowest three branches carry 63%. With tunnelling, the conductivity within such a grain is 2.36 W/(m K) along a, 2.60 along b and 2.54 along c. Tunnelling isn't calculated again for the mean values without four-phonon scattering and with one isotope of each element, but is held at 2.5 W/(m K).", "By the fitted force constants, the lowest optical mode at Γ is 43 cm⁻¹, with 42% of its kinetic energy on K, 35% on Sr and 14% on B; and the lowest mode of the waves that double the cell, at q = (0, 1/2, 1/2), is 30 cm⁻¹, with 36% of its kinetic energy on Sr, 32% on K, 21% on B and 12% on H. Under 40 cm⁻¹ the fit can be off by tens of cm⁻¹, and can hide a weak instability. A mode can be low because its atoms are heavy, so these shares needn't show which atom is held most loosely.", "At 600 K its phonons are strongly damped. Heat then also shifts their frequencies, which is left out, and can change the value by a third or more. The widths and the four-phonon share may be too high, and the conductivity too low, since the crystal has stiff bonds, with phonons up to 2450 cm⁻¹, and where such bonds swing, as in a molecular ion, this method can overstate four-phonon scattering. Hydrogen's zero-point motion is large, and its effect on the force constants is left out. In our test, r²SCAN gave LiH 1.5 times its measured conductivity, and NaH 3 times a pressed pellet's.", "In its harmonic spectrum, by frozen waves, a mode at Γ or on the zone's boundary is too soft, beside the calculation's noise, to be sure of its frequency or that it's real.", "The remaining notes are on the crystal's structure and ground state.", "The crystal's relaxation moved far from the starting structure."]}, "run_times": {"this_property": ["Drawing of randomly displaced supercells: 16 s on 4 vCPUs (AMD EPYC).", "r²SCAN single point, 74 runs: from 12 s (204 atoms, 4 k-points) to 64 s (340 atoms, 2×2×2 k-mesh) on 16 vCPUs, summing to 31 min.", "r²SCAN DFPT permittivity and Born charges with their ground state (68 atoms, 18 k-points, further k-points of its own for the field's response): 31 s on 16 vCPUs (AMD EPYC).", "phono3py and FourPhonon, phonon Boltzmann transport with three-phonon scattering and randomly sampled four-phonon processes, after a fit of force constants to given forces (68 atoms, 75 three-phonon q-points): 31 min on 32 vCPUs (AMD EPYC).", "Together these used 25 vCPU-hours."]}}